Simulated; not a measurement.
{"formula": "Mg2TlIn", "space_group": "R-3m", "property": "optical response and colour of a metal", "method": {"name": "r²SCAN", "program": "dft", "known_error": "In our tests on 21 metals, its reflectance near 633 nm missed the measured one by 4 percentage points in the median, but by 19 to 28 in copper, TiN and AuAl₂, and in an earlier test by 38 in VN."}, "notes": ["The spectrum is that of independent particles, without local fields or spin–orbit coupling. The free electrons' damping isn't calculated, but taken as 0.1 eV. The transitions between bands are smeared by 0.1 eV, and their lifetimes, which would smooth peaks and dips, are left out.", "A reflectance is a flat surface's at normal incidence, and the colour is that of its mirror reflection in daylight. They and ε are means over polarisations. The film is free-standing and has that mean ε, and the sunlight is AM1.5G. The sphere is far smaller than the wavelength, and a value for a range is a mean over photon energy. The dip is the lowest clear local minimum from 390 to 750 nm, and its place is only rough.", "The lowest plasmon is taken as the first energy at which ε₁ rises through zero with an ε₂ under 2, or under 5 if that zero is sharp. The strongest peak of energy loss can lie far higher. Over 8 eV ε₁ often grazes zero, so the plasmon can be many eV wide, and another zero could have counted. Its energy hasn't been tested against measurement."], "caution": "The crystal's structure or ground state is in some doubt; see the notes after the results.", "structure": {"cell": {"a": 3.424, "c": 28.179}, "sites": [["Mg", "6c", 0, 0, 0.2499], ["Tl", "3a", 0, 0, 0], ["In", "3b", 0, 0, 0.5]], "relaxed_in": "r²SCAN", "starting_structure": "a calculated one from the Alexandria database"}, "values": {"unscreened_plasma_energy_of_free_electrons_eV": 7.82, "least_unscreened_plasma_energy_over_polarisations_eV": 6.84, "polarisation_of_plasmon_and_onset": "across c", "lowest_plasmon_eV": 10.98, "interband_onset_eV": null, "reflectance_percent": {"450 nm": 82, "550 nm": 67, "633 nm": 70, "650 nm": 73}, "permittivity_at_633_nm": {"ε1": -14, "ε2": 18}, "dip_in_reflectance": {"wavelength_nm": 580, "reflectance_percent": 64}, "interband_ε2": {"0.5 eV": 52, "0.75 eV": 44, "1 eV": 31, "1.25 eV": 32, "1.5 eV": 30, "2 eV": 18, "3 eV": 8.6, "5 eV": 1.5}, "plasmonic_quality_−ε1/ε2_at_633_nm": 0.76, "colour_CIELAB": {"L*": 86, "a*": 1, "b*": -9, "C*": 9}, "sunlight_absorbed_by_an_opaque_piece_percent": 21, "daylight_through_a_10_nm_film_percent": 15, "width_of_hyperbolic_range_eV": 0.0, "absorption_of_a_small_sphere_in_water_um2_per_um3": {"400 to 700 nm": 8.3, "700 to 1350 nm": 2.3}, "mean_interband_ε2_from_800_to_2500_nm": 36}, "ground_state": {"method": "r²SCAN", "program": "dft", "energy_above_hull_meV_per_atom": 25, "magnetic_order": "none"}, "notes_on_the_results": {"notes": ["The free electrons' plasma energy is 7.82 eV (8.3 across c and 6.8 along c). The plasmon is given for light polarised across c, where the crystal conducts best. With the transitions between bands, the lowest plasmon lies at 10.98 eV, where that polarisation's ε₁ rises through zero and ε₂, with the free electrons' part, is 0.17.", "Up to 8 eV, the mean ε₂ of the transitions between bands has a local peak of 30 at 2.3 eV. For light polarised across c, the ε₂ of the transitions between bands is already over 1 at 0.3 eV, the lowest energy that is looked at, so no onset is given. A clear window, in which it stays under 1 just above the plasmon, is looked for only where the plasmon lies under 5 eV.", "At 633 nm, depending on the polarisation, it reflects 71% across c and 68% along c, a contrast of 3 points.", "Between 0.5 and 5 eV, a small sphere of it in water absorbs with its most prominent peak at 2.08 eV, where its cross-section for each volume is 10 μm² per μm³ and ε is −9.9 + 18i for the polarisation that absorbs most. By 5 eV that cross-section has risen further, to 140. The sphere's plasmon needs ε₁ near −3.5 and a small ε₂.", "From 1.12 eV to 1.33 eV, ε₁ is negative for one polarisation and positive for another. But to count as hyperbolic it has to be larger in size than ε₂ in both, and no such range is 0.05 eV wide. Within that stretch it comes nearest at 1.20 eV, where ε is −53 + 29i across c and 10 + 38i along c.", "The remaining notes are on the crystal's structure and ground state.", "Learned potentials relaxed some other structures of this formula and put them higher, and DFT didn't calculate them, so one may still be lower."]}, "run_times": {"this_property": ["r²SCAN single point with independent-particle optics (4 atoms, 784 k-points, 53 bands, k·p interpolation between the k-points): 33 s on 4 vCPUs (Intel Xeon)."]}}